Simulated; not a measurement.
{"formula": "KCaI3", "space_group": "Cmcm", "property": "band gap", "method": {"name": "HSE06, without phonons or spin–orbit coupling, but for the values that name the coupling", "program": "dft"}, "notes": ["The change that spin–orbit coupling makes to the gap is from HSE06 made self-consistent with it.", "Coordinates of k are in the reciprocal axes of the conventional cell."], "structure": {"cell": {"a": 4.537, "b": 14.973, "c": 11.579}, "sites": [["K", "4c", 0, 0.2508, 0.25], ["Ca", "4a", 0, 0, 0], ["I", "4c", 0, 0.9272, 0.25], ["I", "8f", 0, 0.362, 0.5574]], "relaxed_in": "r²SCAN+rVV10", "starting_structure": "a calculated one from the Materials Project"}, "values": {"band_gap_eV": 4.62, "gap_type": "indirect", "valence_top_at": "Γ", "conduction_bottom_at": "zone-boundary point k = (0, 1, 0)", "least_direct_gap_eV": 4.77, "least_direct_gap_at": "zone-boundary point k = (0, 1, 0)", "band_gap_with_spin_orbit_eV": 4.31, "least_direct_gap_with_spin_orbit_eV": 4.45}, "ground_state": {"method": "r²SCAN+rVV10", "program": "dft", "energy_above_hull_meV_per_atom": 0, "band_gap_eV": 3.96, "band_gap_with_spin_orbit_eV": 3.68, "magnetic_order": "none"}, "notes_on_the_results": {"on_the_method": {"known_error": "In our tests on ten ionic halides to which it gave 4 to 6 eV, HSE06 was 1.1 to 2.6 eV narrower than the measured band gap."}}, "run_times": {"this_property": ["HSE06 single point with band energies (10 atoms, 20 k-points, bands at 4 k-points): 17 s on 16 vCPUs (AMD EPYC).", "HSE06 single point (10 atoms, 12 k-points): 6 s on 16 vCPUs (AMD EPYC).", "HSE06+SOC single point (10 atoms, 12 k-points): 46 s on 16 vCPUs (AMD EPYC).", "Together these used 18 vCPU-minutes."]}}